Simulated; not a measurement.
{"formula": "WO3", "space_group": "Pm-3m", "property": "Seebeck coefficient against doping and temperature", "of": {"carriers": "electrons"}, "method": {"name": "Boltzmann equation at a constant relaxation time, on r²SCAN's bands with spin–orbit coupling", "program": "The DFT code and BoltzTraP2 26.3.1", "known_error": "In our tests on 18 doped crystals with gaps under 1 eV in r²SCAN, it missed 76 measured coefficients by 24 μV/K in the median, and nine in ten by under 100."}, "notes": ["BoltzTraP2 interpolated the bands from 149 k-points that symmetry leaves distinct, and misses further points near the edges by about 1 meV.", "Each mass is that of one parabolic band with as many electrons and the same conductivity or Seebeck coefficient. Those are of the electrons alone, and count the undoped crystal's own among them.", "While one sign of carrier conducts, the coefficient depends on how the relaxation time changes with energy, and not on its length. The second set of values has scattering in proportion to the density of states, which in doped crystals missed measurements by more, nearly always falling short, and sometimes had the wrong sign.", "Doping only moves the Fermi level in the static crystal's bands, which is crude at 10²¹ per cm³. Phonon drag and polarons are left out, and whether the crystal can be so doped or so heated isn't calculated.", "The remaining notes are on the crystal's structure and ground state.", "With spin–orbit coupling a gap in r²SCAN is usually too narrow, so it needn't be nearer the real one than the gap without."], "caution": "Some of these results are doubtful; see the notes after them.", "values": {"net_doping_per_cm3": [1e+18, 1e+19, 1e+20, 1e+21], "seebeck_coefficient_microvolt_per_K": {"300 K": [-414, -227, -112, -43], "600 K": [-556, -372, -210, -79], "900 K": [-381, -422, -270, -107]}, "seebeck_coefficient_with_scattering_by_density_of_states_microvolt_per_K": {"300 K": [-342, -158, -29, -37], "600 K": [-446, -254, -96, -61], "900 K": [-397, -323, -161, -80]}, "conductivity_over_relaxation_time_1e18_per_ohm_m_s": {"300 K": [0.096, 0.95, 8.7, 82], "600 K": [0.092, 0.89, 8.6, 81], "900 K": [0.41, 0.97, 8.4, 79]}, "undoped_seebeck_coefficient_microvolt_per_K": {"600 K": -480, "900 K": -354}, "undoped_seebeck_coefficient_with_scattering_by_density_of_states_microvolt_per_K": {"600 K": -593, "900 K": -406}, "undoped_conductivity_over_relaxation_time_1e18_per_ohm_m_s": {"600 K": 0.018, "900 K": 0.37}, "undoped_carriers_of_each_sign_per_cm3": {"600 K": 1.7e+17, "900 K": 3.8e+18}, "fermi_level_above_the_conduction_band_bottom_eV": {"300 K": [-0.05, 0.01, 0.13, 0.33], "600 K": [-0.18, -0.06, 0.09, 0.33], "900 K": [-0.23, -0.15, 0.03, 0.32]}, "conductivity_mass_in_electron_masses": {"300 K": [0.29, 0.3, 0.32, 0.34], "600 K": [0.32, 0.32, 0.33, 0.35], "900 K": [0.33, 0.33, 0.34, 0.36]}, "seebeck_mass_in_electron_masses": {"300 K": [0.54, 0.56, 0.89, 1.4], "600 K": [0.87, 0.9, 1.1, 1.4], "900 K": [1.1, 1.1, 1.2, 1.3]}, "highest_power_factor_over_relaxation_time_1e10_W_per_m_K2_s": {"300 K": 23, "600 K": 61, "900 K": 98}, "doping_at_that_power_factor_per_cm3": {"300 K": 4e+20, "600 K": 5e+20, "900 K": 6e+20}, "seebeck_coefficient_at_that_power_factor_microvolt_per_K": {"300 K": -80, "600 K": -123, "900 K": -144}, "with_a_coefficient_of_at_least_100_microvolt_per_K": {"highest_power_factor_over_relaxation_time_1e10_W_per_m_K2_s": {"300 K": 18}, "doping_at_that_power_factor_per_cm3": {"300 K": 2e+20}, "seebeck_coefficient_at_that_power_factor_microvolt_per_K": {"300 K": -100}}, "gap_of_these_bands_eV": 0.75}, "structure": {"cell": {"a": 3.796}, "sites": [["W", "1a", 0, 0, 0], ["O", "3d", 0.5, 0, 0]], "relaxed_in": "r²SCAN", "starting_structure": "a calculated one from the Materials Project"}, "ground_state": {"method": "r²SCAN", "program": "dft", "energy_above_hull_meV_per_atom": 45, "magnetic_order": "none"}, "notes_on_the_results": {"notes": ["The undoped crystal's own electrons and holes change the coefficient by 10 μV/K or more up to 10¹⁹ per cm³ at 900 K, and the second set's often at heavier doping and lower temperature too. Those values hang on the gap, and on giving electrons and holes the same relaxation time. r²SCAN usually makes a gap too narrow. HSE06 gives these bands a gap of 1.51 eV.", "The bands have a gap of 0.75 eV, against a gap of 0.94 eV without spin–orbit coupling.", "Within 0.3 eV of their bottom, the conduction bands have minima at Γ (one valley, shared by 2 bands).", "The undoped values hang on the gap, and the coefficient above all on the assumption that electrons and holes have the same relaxation time. At 300 K the gap is too wide for the sums to give them.", "The highest power factor is sought among the dopings of 10¹⁷ to 10²¹ per cm³ that give the coefficient the carriers' own sign, and leave the Fermi level within 0.5 eV of the gap. At 300 K its coefficient is under 100 μV/K in size, so the carriers' own conduction of heat would leave a poor thermoelectric.", "The remaining notes are on the crystal's structure and ground state.", "The crystal lies 45 meV per atom above another structure of this formula, a measured one (COD 2106293) in space group P-1.", "At its size, the gap in r²SCAN is typically 20 to 40% too narrow, by our tests, and can be under half the real one."]}, "run_times": {"this_property": ["r²SCAN+SOC single point with band energies, 4 runs (4 atoms, 500 k-points): from 6 s (bands at 7 k-points) to 8 s (bands at 39 k-points) on 4 vCPUs (AMD EPYC), summing to 29 s.", "BoltzTraP2, band interpolation and Boltzmann transport (4 atoms, 6 bands, 149 irreducible k-points): 18 s on 4 vCPUs (AMD EPYC).", "BoltzTraP2, band interpolation and search for valleys (4 atoms, 6 bands, 149 irreducible k-points): 18 s on 4 vCPUs (AMD EPYC).", "Together these used 4.3 vCPU-minutes."]}}